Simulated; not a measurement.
{"formula": "KSO2Cl", "space_group": "P2_1", "property": "band gap", "method": {"name": "HSE06, without phonons or spin–orbit coupling, but for the values that name the coupling", "program": "dft", "known_error": "In our tests on crystals other than halides to which it gave 4 to 6 eV, HSE06 missed 14 measured band gaps by 0.4 eV on average, nearly always too narrow, and 28 edges of absorption by as much, either way."}, "notes": ["HSE06's band edges were sought on its k-mesh, at points where the ground state's bands lie at or near their edges, and where its own levels pointed to a narrower gap. So a place that symmetry doesn't fix is usually taken from those bands, and is only rough.", "Coordinates of k are in the reciprocal axes of the conventional cell."], "values": {"band_gap_eV": 4.42, "gap_type": "indirect", "valence_top_at": "near k = (0.5, 0.25, 0)", "conduction_bottom_at": "Γ", "least_direct_gap_eV": 4.51, "least_direct_gap_at": "near k = (0.38, 0.16, 0)", "band_gap_with_spin_orbit_eV": 4.41}, "structure": {"cell": {"a": 4.788, "b": 6.618, "c": 7.733, "beta": 109.35}, "sites": [["K", "2a", 0.1413, 0, 0.2827], ["S", "2a", 0.3941, 0.1099, 0.8863], ["Cl", "2a", 0.3263, 0.8109, 0.6744], ["O", "2a", 0.1171, 0.1028, 0.9264], ["O", "2a", 0.4002, 0.2751, 0.7621]], "relaxed_in": "r²SCAN", "starting_structure": "a calculated one, made by putting other elements into a structure from the Materials Project or the Crystallography Open Database and relaxing it with the learned potential PET-OMat"}, "ground_state": {"method": "r²SCAN", "program": "dft", "energy_above_hull_meV_per_atom": 46, "band_gap_eV": 3.46, "magnetic_order": "none"}, "notes_on_the_results": {"notes": ["The gap with spin–orbit coupling is HSE06's, less the 0.01 eV that the coupling takes from the gap in r²SCAN on this structure."]}, "run_times": {"this_property": ["HSE06 single point with band energies (10 atoms, 24 k-points, bands at 6 k-points): 28 s on 16 vCPUs (Intel Xeon).", "r²SCAN+SOC single point with band energies (10 atoms, 40 k-points, with a search for the band edges over many further k-points): 47 s on 16 vCPUs (Intel Xeon).", "Together these used 20 vCPU-minutes.", "Of these, the runs added for a study of the band edges with spin–orbit coupling (methods run: r²SCAN+SOC) used 13 vCPU-minutes.", "A calculation may also rest on runs that weren't added for it."]}}